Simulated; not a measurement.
{"formula": "MgCdO2", "space_group": "R-3m", "property": "self-trapping of a carrier as a small polaron", "of": {"carrier": "electron"}, "method": {"name": "r²SCAN supercell at one k-point, searched from several distortions in PBEsol, with the carrier's self-interaction avoided by taking its energy from an orbital of the distorted, neutral cell and its forces from a run with a twentieth of it", "program": "VASP 6.6.1, with our DFT code for the permittivities", "known_error": "In 34 cases in oxides and halides, of which only three were free holes, it agreed with measurement on whether a carrier traps itself."}, "notes": ["A starting distortion around a single atom was calculated for Cd, and for no other element.", "The remaining notes are on the crystal's structure and ground state.", "The gap of an oxide of Zn, Cd, In or tetravalent Sn in r²SCAN is often half the real one."], "values": {"trapping_energy_eV": 0.0}, "structure": {"cell": {"a": 3.139, "c": 15.717}, "sites": [["Mg", "3a", 0, 0, 0], ["Cd", "3b", 0, 0, 0.5], ["O", "6c", 0, 0, 0.2604]], "relaxed_in": "r²SCAN", "starting_structure": "a calculated one from the Open Quantum Materials Database"}, "ground_state": {"method": "r²SCAN", "program": "our DFT code", "energy_above_hull_meV_per_atom": 59, "magnetic_order": "none"}, "notes_on_the_results": {"notes": ["The supercell has 72 atoms, and its images lie 9.5 Å apart. In that cell, at one mean-value k-point, away from Γ, VASP relaxed two starting distortions with PBEsol, in which none bound the electron, and then the likeliest of them with r²SCAN. In r²SCAN, at that k-point, the undistorted cell's lowest empty orbital is 57% on O, 34% on Cd and 9% on Mg, counting only what lies within spheres about the atoms, which would miss much of it if it is s-like.", "No self-trapped electron was found. From the likeliest starting structure it spread too far to count as localised in both functionals, even when the forces that it exerts on the atoms were artificially increased. So the trapping energy is given as 0. A large polaron, wider than the cell, isn't ruled out."]}, "run_times": {"this_property": ["Our DFT code, r²SCAN single point (4 atoms, 256 k-points): 2 s on 4 vCPUs (Intel Xeon 6975P-C).", "Our DFT code, r²SCAN DFPT Γ-point phonons, permittivity and Born charges with their ground state (4 atoms, 432 k-points, further k-points of its own for the field's response): 20 s on 4 vCPUs (Intel Xeon 6975P-C).", "pydefect, finite-size charge corrections: 2 s on 4 vCPUs (AMD EPYC)."]}}